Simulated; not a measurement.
{"formula": "Ba2NF", "space_group": "R-3m", "property": "spin–orbit splittings at the band edges", "method": {"name": "r²SCAN with spin–orbit coupling", "program": "dft", "known_error": "In our tests on 11 semiconductors with no atom heavier than tellurium, r²SCAN's split-off energies were typically 5% under the measured ones (in Carrier and Wei, arXiv:cond-mat/0403409), while its gaps are usually too narrow, and its spin splittings have had only one test against measurement (Sakano et al., arXiv:1205.3005)."}, "notes": ["The bands, and so the gap, were made self-consistent with spin–orbit coupling, with no atom moved.", "The crystal has an inversion, which with time reversal keeps every level twofold, so no band's spins are split.", "Coordinates of k are in the reciprocal axes of the conventional cell.", "The remaining notes are on the crystal's structure and ground state.", "The gap in r²SCAN is typically 20 to 30% too narrow, by our tests."], "caution": "The crystal's structure or ground state is in some doubt; see the notes after the results.", "values": {"r²SCAN_gap_without_the_coupling_eV": 1.2, "r²SCAN_gap_with_the_coupling_eV": 1.19, "valence_top_at": "zone-boundary point k = (0, 0.5, 1)", "conduction_bottom_at": "zone-boundary point k = (0, 0.5, 1)", "valence_spin_splitting_meV": 0, "valence_spin_splitting_coefficient_α_eV_Å": 0, "conduction_spin_splitting_meV": 0, "conduction_spin_splitting_coefficient_α_eV_Å": 0}, "structure": {"cell": {"a": 3.995, "c": 19.915}, "sites": [["Ba", "6c", 0, 0, 0.2578], ["N", "3a", 0, 0, 0], ["F", "3b", 0, 0, 0.5]], "relaxed_in": "r²SCAN", "starting_structure": "a calculated one from the Materials Project"}, "ground_state": {"method": "r²SCAN", "program": "dft", "energy_above_hull_meV_per_atom": 0, "magnetic_order": "none"}, "notes_on_the_results": {"notes": ["Without the coupling, neither edge is a threefold level that lies clear of the other bands, so no split-off energy is given.", "The remaining notes are on the crystal's structure and ground state.", "Learned potentials relaxed some other structures of this formula and put them higher, and DFT didn't calculate them, so one may still be lower."]}, "run_times": {"this_property": ["r²SCAN+SOC single point with band energies (4 atoms, 108 k-points, with a search for the band edges): 14 s on 16 vCPUs (AMD EPYC)."]}}